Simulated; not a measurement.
{"formula": "Nb5WMo4", "space_group": "P4/mmm", "property": "relaxed structure and formation energy", "method": {"name": "r²SCAN", "program": "dft", "known_error": "On alloys and other crystals with few anions or none in our tests, it missed measured formation enthalpies by 0.05 eV per atom and volumes by 1.5% on average. Its competing phases and elements may have used any of our builds. Put on one zero, their energies agreed within 0.13 meV per atom in nine of ten, but about one magnetic run in fifty ended in another state."}, "notes": ["A learned potential took the relaxation's first steps, and DFT finished it. No distortion of lower symmetry was looked for, except any that an order of spins or orbitals brings, so the crystal may be unstable against one.", "The values with spin–orbit coupling rest on a further run, with no atom moved. All the others leave it out.", "The hull is built from a list of measured and predicted phases of these elements, in the same method. Most of those were relaxed by a learned potential and then loosely by DFT, which in a few left the potential's cell as it was.", "In our tests the cohesive energies of 22 transition metals missed by 0.4 eV per atom on average, and a compound carries its elements' errors in proportion.", "The states at the Fermi level are averaged over about 0.1 eV.", "A label such as Nb1 counts that element's sites, in the structure's order.", "The formation energy is relative to bcc Nb, bcc W and bcc Mo.", "Our list of phases has no other structure of this formula, so none was compared."], "values": {"formation_energy_eV_per_atom": -0.11, "energy_above_hull_meV_per_atom": 9, "cohesive_energy_eV_per_atom": 6.38, "band_gap_eV": 0.0, "states_at_fermi_level_per_eV_per_atom": 0.57, "unenhanced_sommerfeld_coefficient_mJ_per_K2_per_mol_of_atoms": 1.34, "density_g_per_cm3": 10.27, "volume_Å3_per_atom": 16.68, "magnetic_order": "none", "formation_energy_with_spin_orbit_eV_per_atom": -0.107, "band_gap_with_spin_orbit_eV": 0.0, "states_at_fermi_level_with_spin_orbit_per_eV_per_atom": 0.57, "dimensions_of_bonding": 3, "is_polar": false, "nearest_neighbours_Å": {"Nb–Mo": 2.78, "Nb–W": 2.79}, "neighbours": {"Nb1": "8 Mo at 2.79 Å and 6 Nb at 3.22 Å", "Nb2": "8 Mo at 2.79 Å and 6 Nb (1 at 3.21 and 5 at 3.22 Å)", "Nb3": "4 Mo at 2.78 Å, 4 W at 2.79 Å and 6 Nb (1 at 3.21, 4 at 3.22 and 1 at 3.24 Å)", "W": "8 Nb at 2.79 Å, 4 W at 3.22 Å and 2 Mo at 3.22 Å", "Mo1": "8 Nb at 2.79 Å and 6 Mo at 3.22 Å", "Mo2": "8 Nb (4 at 2.78 and 4 at 2.79 Å), 5 Mo at 3.22 Å and 1 W at 3.22 Å"}, "lowest_mixture_of_other_formulas": [{"formula": "Nb5Mo4", "space_group": "P-3m1", "share_of_atoms": 0.654, "formation_energy_eV_per_atom": -0.125, "structure_is_by_analogy": true}, {"formula": "Nb3W2Mo3", "space_group": "Immm", "share_of_atoms": 0.291, "formation_energy_eV_per_atom": -0.117, "structure_is_by_analogy": true}, {"formula": "NbW", "space_group": "Fd-3m", "share_of_atoms": 0.054, "formation_energy_eV_per_atom": -0.058, "structure_is_from": "OQMD"}], "energy_above_that_mixture_meV_per_atom": 9}, "structure": {"cell": {"a": 3.219, "c": 16.101}, "sites": [["Nb", "1a", 0, 0, 0], ["Nb", "2g", 0, 0, 0.1997], ["Nb", "2g", 0, 0, 0.3994], ["W", "1d", 0.5, 0.5, 0.5], ["Mo", "2h", 0.5, 0.5, 0.1], ["Mo", "2h", 0.5, 0.5, 0.2998]], "relaxed_in": "r²SCAN", "before_relaxation": {"source": "a calculated one from the Alexandria database", "space_group": "P4/mmm", "cell": {"a": 3.234, "c": 16.164}, "sites": [["Nb", "1a", 0, 0, 0], ["Nb", "2g", 0, 0, 0.1996], ["Nb", "2g", 0, 0, 0.3993], ["W", "1d", 0.5, 0.5, 0.5], ["Mo", "2h", 0.5, 0.5, 0.0999], ["Mo", "2h", 0.5, 0.5, 0.2996]]}}, "notes_on_the_results": {"notes": ["The relaxed crystal is itself among the listed phases, one from Alexandria.", "No lower state came from starting with parallel spins."]}, "run_times": {"relaxation_and_ground_state": ["The learned potential PET-MAD, first guess at the structure, which DFT may not use (10 atoms): 11 s on 4 vCPUs (AMD EPYC).", "r²SCAN single point, 5 runs (10 atoms): from 10 s (256 k-points, light settings) to 18 s (512 k-points) on 4 vCPUs (AMD EPYC), summing to 72 s.", "r²SCAN relaxation, 2 runs (10 atoms): 10 s (256 k-points, 5 steps) and 11 s (512 k-points, 4 steps) on 16 vCPUs (AMD EPYC).", "r²SCAN single point with band energies (10 atoms, 288 k-points, bands at 145 k-points): 9 s on 16 vCPUs (AMD EPYC).", "r²SCAN single point with density of states (10 atoms, 162 k-points, 1,296-point k-mesh for the density of states): 19 s on 4 vCPUs (AMD EPYC).", "r²SCAN+SOC single point with density of states (10 atoms, 162 k-points, 1,296-point k-mesh for the density of states): 25 s on 16 vCPUs (AMD EPYC).", "Together these used 21 vCPU-minutes."]}}